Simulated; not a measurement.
{"formula": "Rb3Ce2YSe6", "space_group": "C2/m", "property": "Bader charges", "method": {"name": "r²SCAN+rVV10, with Bader's analysis of the density", "program": "our DFT code", "known_error": "In our tests on over 100 crystals, our DFT code's and VASP's mean charges of an element differed by 0.01 e in the median, and by about 0.3 e at most, in perchlorates, where our DFT code's match a calculation with all the electrons."}, "notes": ["A Bader charge is not an oxidation state: in a salt it's usually smaller, and in an alloy it also counts how the atoms share the space.", "Our own script averages the atoms' charges, and gives any maximum of the density on a bond between two like atoms of a non-metal or metalloid to those atoms.", "The remaining notes are on the crystal's structure and ground state.", "r²SCAN leaves the 4f electron of trivalent Ce at the Fermi level, which can make an insulator a metal. A partly filled 4f shell has several states in r²SCAN, and a calculation can end in one that is up to 0.1 eV per atom above the lowest.", "r²SCAN+rVV10 can choose the wrong magnetic order, or give one to a crystal that really has none."], "caution": "The crystal's structure or ground state is in some doubt; see the notes after the results.", "values": {"mean_charges_e": {"Rb": 0.79, "Ce": 1.82, "Y": 1.98, "Se": -1.33}, "mean_basin_volumes_Å3": {"Rb": 28.7, "Ce": 21.5, "Y": 15.7, "Se": 39.8}}, "structure": {"cell": {"a": 7.497, "b": 12.985, "c": 8.274, "beta": 107.59}, "sites": [["Rb", "2a", 0, 0, 0], ["Rb", "4g", 0, 0.3314, 0], ["Ce", "4h", 0, 0.1664, 0.5], ["Y", "2d", 0, 0.5, 0.5], ["Se", "4i", 0.2432, 0, 0.7017], ["Se", "8j", 0.229, 0.3378, 0.7009]], "relaxed_in": "r²SCAN+rVV10", "starting_structure": "a calculated one from the Alexandria database"}, "ground_state": {"method": "r²SCAN+rVV10", "program": "our DFT code", "energy_above_hull_meV_per_atom": 3, "magnetic_order": "antiferromagnetic", "kind_of_order_is_decided_in_this_method": false}, "notes_on_the_results": {"notes": ["The remaining notes are on the crystal's structure and ground state.", "The magnetic order is undecided, since the lowest states are too close to rank with confidence.", "The gap depends on the order: in r²SCAN+rVV10 and on the same k-points, another state, with a net moment of 2.0 μB per formula unit, has a gap that is 0.10 eV narrower.", "Beside the open 4f shell of trivalent Ce, the gap in r²SCAN+rVV10 usually opens at the 4f levels, and one of this size was typically a third of HSE06's in our tests."]}, "run_times": {"this_property": ["Our DFT code, r²SCAN+rVV10 single point with Bader charges (12 atoms, 100 k-points, spin-polarised): 2.2 min on 16 vCPUs (Intel Xeon)."]}}